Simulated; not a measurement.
{"formula": "Ti2IrGa", "space_group": "Cmmm", "property": "orbital make-up of the electronic states", "method": {"name": "r²SCAN, with Löwdin's projections of the states", "program": "our DFT code", "known_error": "In our tests on 61 crystals, our DFT code and VASP agreed within 0.05 eV on a centre and 1 point on a share nine times in ten, but another choice of orbitals often changes a share by 10 to 60% of itself, and typically moves a centre by 0.1 eV, or by 0.3 for an early metal's d and 0.7 for a metal's p."}, "notes": ["Our DFT code projects the states on free atoms' orbitals, made orthogonal by Löwdin's method, and our own script averages over energy, so counts and shares are approximate.", "A shell's centre is the mean energy of the middle 80% of its filled states, over all its element's atoms, and its marks are the means around their 10% and 90% points. Its count includes its share of the bonds, so a formally empty shell has one too.", "Energies are from the Fermi level, and states are counted down to −12 eV, or −17 for Ti 3d, Ga 4s and Ga 4p. A shell may have gaps between its marks, so its centre is a mean and needn't be a level. Weight in a distant band can pull a mark far out, and the centre too.", "Densities of states are of both spins, and are converged to about 5%, except beside narrow peaks and in dips. Those at the Fermi level are averaged over about 0.1 eV, so beside a steep edge they take in its tail.", "The rest of the states lies in shells that aren't named, such as most elements' outer s, or in no orbital, as between the atoms. Most metals' empty p shells aren't projected on, so their neighbours' counts and shares take in part of that weight.", "These states are calculated without spin–orbit coupling, which would split Ir 5d."], "caution": "The crystal's structure or ground state is in some doubt; see the notes after the results.", "values": {"filled_shells": {"Ti 3d": {"electrons_per_atom": 2.9, "centre_eV": -2.0, "lower_mark_eV": -4.9, "upper_mark_eV": -0.3}, "Ir 5d": {"electrons_per_atom": 7.9, "centre_eV": -3.31, "lower_mark_eV": -4.8, "upper_mark_eV": -1.5}, "Ga 4s": {"electrons_per_atom": 1.2, "centre_eV": -7.19, "lower_mark_eV": -9.1, "upper_mark_eV": -3.0}, "Ga 4p": {"electrons_per_atom": 2.6, "centre_eV": -3.22, "lower_mark_eV": -6.6, "upper_mark_eV": -0.9}}, "states_at_the_fermi_level_per_eV_per_atom": 0.64, "mean_states_per_eV_per_atom_in_ranges_from_the_fermi_level": {"−1.5 to 0 eV": 0.72, "−0.3 to 0 eV": 0.72, "0 to 0.3 eV": 0.6, "0 to 1.5 eV": 0.83}, "shares_at_the_fermi_level_percent": {"Ti 3d": 70, "Ir 5d": 15, "Ga 4p": 7, "Ga 4s": 1, "the rest": 8}, "states_at_the_fermi_level_per_eV_per_atom_of_its_element": {"Ti 3d": 0.89, "Ir 5d": 0.39, "Ga 4s": 0.019, "Ga 4p": 0.17}}, "structure": {"cell": {"a": 5.55, "b": 7.543, "c": 2.888}, "sites": [["Ti", "4e", 0.25, 0.25, 0], ["Ir", "2c", 0.5, 0, 0.5], ["Ga", "2d", 0, 0, 0.5]], "relaxed_in": "r²SCAN", "starting_structure": "a calculated one from the Open Quantum Materials Database"}, "ground_state": {"method": "r²SCAN", "program": "our DFT code", "energy_above_hull_meV_per_atom": 35, "magnetic_order": "antiferromagnetic"}, "notes_on_the_results": {"notes": ["Within 1.5 eV of the Fermi level the density of states, per eV and atom and averaged over about 0.1 eV, is highest (1.16) at +1.40 eV. Within 1.5 eV of the Fermi level it is lowest (0.58) at +0.15 eV.", "The remaining notes are on the crystal's structure and ground state.", "DFT often gives a metal weak moments that the real one lacks, so this one's may not be real."]}, "run_times": {"this_property": ["Our DFT code, r²SCAN single point with density of states (8 atoms, 420 k-points, 2,484-point k-mesh for the density of states, spin-polarised): 47 s on 16 vCPUs (AMD EPYC)."]}}